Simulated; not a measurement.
{"formula": "Tl3NbSe4", "space_group": "I-43m", "property": "electric field gradients and quadrupole couplings", "method": {"name": "r²SCAN+rVV10", "program": "dft", "known_error": "In our tests on 74 crystals, 83 quadrupole couplings of various elements lay typically 10% from the measured ones, and within 25% four times in five, though small ones can be far off."}, "notes": ["The gradients are for atoms at rest. Vzz is the tensor's principal value of largest size.", "Spin–orbit coupling is left out, which can move the gradients at and beside Tl. In our tests it moved some heavy elements' by next to nothing, and Bi's in Bi₂Se₃ by over half.", "We haven't compared a gradient at Tl with measurement, so the known error doesn't cover it.", "The remaining notes are on the crystal's structure and ground state.", "The gap in r²SCAN+rVV10 is typically 20 to 30% too narrow, by our tests.", "With spin–orbit coupling a gap in r²SCAN+rVV10 is usually too narrow, so it needn't be nearer the real one than the gap without."], "values": {"sites": {"Tl": {"Vzz_1e21_V_per_m2": -12.8, "asymmetry": 0.0}, "Nb": {"Vzz_1e21_V_per_m2": 0.0}, "Se": {"Vzz_1e21_V_per_m2": -5.42, "asymmetry": 0.0, "Vzz_axis": "along ⟨111⟩ (towards a neighbouring Nb)"}}}, "structure": {"cell": {"a": 7.858}, "sites": [["Tl", "6b", 0, 0.5, 0.5], ["Nb", "2a", 0, 0, 0], ["Se", "8c", 0.1768, 0.1768, 0.1768]], "relaxed_in": "r²SCAN+rVV10", "starting_structure": "a calculated one from the Materials Project"}, "ground_state": {"method": "r²SCAN+rVV10", "program": "dft", "energy_above_hull_meV_per_atom": 0, "magnetic_order": "none"}, "notes_on_the_results": {"notes": ["Among the atoms of Se, Vzz lies along 4 different directions.", "By Löwdin's projections, Se's p orbital along the axis of Vzz holds 1.47 electrons, and the two across it 1.48 each on average. These counts move charge from anions to cations, so they compare only between sites with like neighbours, and to about 0.03 electron. In our tests an imbalance of under 0.2 electron followed the gradient poorly."]}, "run_times": {"this_property": ["r²SCAN+rVV10 single point with electric field gradients (8 atoms, 6×6×6 k-mesh): 13 s on 4 vCPUs (AMD EPYC).", "r²SCAN+rVV10 single point (8 atoms, 6×6×6 k-mesh): 13 s on 4 vCPUs (AMD EPYC).", "Together these used 1.7 vCPU-minutes."]}}